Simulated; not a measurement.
{"formula": "SrFe4O8", "space_group": "P-1", "property": "effective masses", "method": {"name": "r²SCAN+U without spin–orbit coupling or phonons, as the bare bands' conductivity masses, averaged over each edge's carriers at 300 K", "program": "The DFT code and BoltzTraP2 26.3.1"}, "notes": ["A carrier's mass is the harmonic mean over directions.", "The distance to the next band is the least at one k-point, among the states within 0.1 eV of the edge.", "A density-of-states mass is that of one band with both spins which would hold as many carriers.", "The moments are held in their order, which a real crystal may have lost at 300 K. Another order, even of nearly the same energy, can halve or double a heavy mass.", "Values are capped at 50 mₑ. A heavier mass is only rough, and the interpolation's noise can make it far too light.", "These masses can depend strongly on the U, and with the same U two codes differed by a quarter in one of our tests. Real carriers in such a crystal may hop as small polarons, which are left out.", "Coordinates of k are in the reciprocal axes of the conventional cell.", "The remaining notes are on the crystal's structure and ground state.", "In our tests on oxides, the gap in r²SCAN with a U missed measured ones by 0.5 eV on average, and was about as often too wide as too narrow.", "r²SCAN+U can choose the wrong magnetic order, or give one to a crystal that really has none."], "caution": "Some of these results are doubtful; see the notes after them.", "structure": {"cell": {"a": 5.832, "b": 5.946, "c": 6.798, "alpha": 65.11, "beta": 65.23, "gamma": 60.85}, "sites": [["Sr", "1a", 0, 0, 0], ["Fe", "1b", 0, 0, 0.5], ["Fe", "1f", 0.5, 0, 0.5], ["Fe", "1g", 0, 0.5, 0.5], ["Fe", "1h", 0.5, 0.5, 0.5], ["O", "2i", 0.2136, 0.1979, 0.3297], ["O", "2i", 0.2157, 0.7014, 0.3244], ["O", "2i", 0.2602, 0.2821, 0.6695], ["O", "2i", 0.2621, 0.7851, 0.6711]], "relaxed_in": "r²SCAN+U (U = 2.5 eV on Fe)", "starting_structure": "a guess, made by putting other elements into another crystal's structure, and relaxing or resizing it with learned potentials"}, "values": {"electron_mass_mₑ": 3.3, "electron_masses_by_direction_mₑ": {"at 4° from a": 1.5, "at 17° from the normal to the ac plane": 4.0, "normal to the ab plane": "over 50"}, "electron_density_of_states_mass_mₑ": 4.3, "effective_density_of_conduction_states_at_300_K_per_cm3": 2.2e+20, "conduction_bottom_at": "near k = (0.52, 0.26, 0.04)", "distance_to_the_next_conduction_band_of_its_spin_eV": 0.86, "distance_to_the_conduction_bottom_of_the_other_spin_eV": 0.23, "hole_mass_mₑ": 2.4, "hole_masses_by_direction_mₑ": {"along a": 0.86, "at 19° from the normal to the ac plane": 16, "at 15° from [1−1−1]": 27}, "hole_density_of_states_mass_mₑ": 3.0, "effective_density_of_valence_states_at_300_K_per_cm3": 1.3e+20, "valence_top_at": "zone-boundary point k = (0, 0.5, 0.5)", "distance_to_the_next_valence_band_of_its_spin_eV": 0.55, "distance_to_the_valence_top_of_the_other_spin_eV": 0.5}, "ground_state": {"method": "r²SCAN+U", "program": "dft", "energy_above_hull_meV_per_atom": 126, "magnetic_order": "ferrimagnetic"}, "notes_on_the_results": {"notes": ["Electrons, whose edge lies at a point near k = (0.52, 0.26, 0.04): 1.53 mₑ at 4° from a, 4.04 at 17° from the normal to the ac plane and 63 normal to the ab plane, with a harmonic mean of 3.27. Their density-of-states mass, that of one band with both spins which would hold as many carriers as all their valleys do, is 4.31 mₑ. At the edge's own wavevector, the next band of its spin lies 1.22 eV higher. Among the states within 0.1 eV of the edge, that vertical distance falls to about 0.86 eV. The other spin's edge lies about 0.23 eV higher.", "The gap of these bands, 0.52 eV, is well under HSE06's, 1.65, but HSE06 can overstate the gaps of such compounds, so either may be the nearer.", "The real crystal may be a metal, without these band edges.", "The remaining notes are on the crystal's structure and ground state.", "The crystal's relaxation began in space group R-3m with 13 atoms in the primitive cell, and didn't keep that symmetry.", "Its opposed Fe moments are equal, as in an antiferromagnet, and it counts as ferrimagnetic only because no symmetry relates their sites.", "The pattern of the opposed spins is in doubt, since the order that was lowest in rougher runs seems to lack a change of structure by which the ground state gained."], "on_the_method": {"known_error": "We have no test on magnets or on bands as narrow as its electrons', whose masses depend strongly on the functional and the U, and whose real carriers often hop as small polarons."}}, "run_times": {"this_property": ["r²SCAN+U single point with band energies, 6 runs (13 atoms, 270 k-points, spin-polarised): from 24 s (bands at 1 k-point) to 44 s (bands at 148 k-points) on 16 vCPUs (AMD EPYC), summing to 3.3 min.", "BoltzTraP2, band interpolation and Boltzmann transport (13 atoms, 4 bands, 674 irreducible k-points): 13 s on 4 vCPUs (Intel Xeon).", "Together these used 53 vCPU-minutes."]}}